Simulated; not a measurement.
{"formula": "Ni12Ga3Al", "space_group": "P4/mmm", "property": "orbital make-up of the electronic states", "method": {"name": "r²SCAN, with Löwdin's projections of the states", "program": "our DFT code", "known_error": "In our tests on 61 crystals, our DFT code and VASP agreed within 0.05 eV on a centre and 1 point on a share nine times in ten, but another choice of orbitals often changes a share by 10 to 60% of itself, and typically moves a centre by 0.1 eV, or by 0.3 for an early metal's d and 0.7 for a metal's p."}, "notes": ["Our DFT code projects the states on free atoms' orbitals, made orthogonal by Löwdin's method, and our own script averages over energy, so counts and shares are approximate.", "A shell's centre is the mean energy of the middle 80% of its filled states, over all its element's atoms, and its marks are the means around their 10% and 90% points. Its count includes its share of the bonds, so a formally empty shell has one too.", "Energies are from the Fermi level, and states are counted down to −12 eV, or −17 for Ga 4s, Ga 4p and Al 3p. A shell may have gaps between its marks, so its centre is a mean and needn't be a level. Weight in a distant band can pull a mark far out, and the centre too.", "Densities of states are of both spins, and are converged to about 5%, except beside narrow peaks and in dips. Those at the Fermi level are averaged over about 0.1 eV, so beside a steep edge they take in its tail.", "The rest of the states lies in shells that aren't named, such as most elements' outer s, or in no orbital, as between the atoms. Most metals' empty p shells aren't projected on, so their neighbours' counts and shares take in part of that weight.", "The remaining notes are on the crystal's structure and ground state.", "r²SCAN can give a metal moments that are too large, or that the real one lacks, and can choose the wrong order."], "values": {"filled_shells": {"Ni 3d": {"electrons_per_atom": 8.8, "centre_eV": -2.0, "lower_mark_eV": -3.8, "upper_mark_eV": -0.7}, "Ga 4s": {"electrons_per_atom": 1.3, "centre_eV": -7.43, "lower_mark_eV": -9.9, "upper_mark_eV": -2.1}, "Ga 4p": {"electrons_per_atom": 2.5, "centre_eV": -4.37, "lower_mark_eV": -7.5, "upper_mark_eV": -1.9}, "Al 3p": {"electrons_per_atom": 2.4, "centre_eV": -4.34, "lower_mark_eV": -7.4, "upper_mark_eV": -1.8}}, "states_at_the_fermi_level_per_eV_per_atom": 0.52, "mean_states_per_eV_per_atom_in_ranges_from_the_fermi_level": {"−1.5 to 0 eV": 1.93, "−0.3 to 0 eV": 0.52, "0 to 0.3 eV": 0.67, "0 to 1.5 eV": 0.43}, "shares_at_the_fermi_level_percent": {"Ni 3d": 80, "Ga 4p": 5, "Ga 4s": 4, "Al 3p": 2, "the rest": 10}, "states_at_the_fermi_level_per_eV_per_atom_of_its_element": {"Ni 3d": 0.55, "Ga 4s": 0.12, "Ga 4p": 0.14, "Al 3p": 0.13}}, "structure": {"cell": {"a": 3.535, "c": 14.145}, "sites": [["Ni", "1a", 0, 0, 0], ["Ni", "1b", 0, 0, 0.5], ["Ni", "2g", 0, 0, 0.2504], ["Ni", "4i", 0, 0.5, 0.1252], ["Ni", "4i", 0, 0.5, 0.3757], ["Ga", "1c", 0.5, 0.5, 0], ["Ga", "2h", 0.5, 0.5, 0.2502], ["Al", "1d", 0.5, 0.5, 0.5]], "relaxed_in": "r²SCAN", "starting_structure": "a calculated one from the Alexandria database"}, "ground_state": {"method": "r²SCAN", "program": "our DFT code", "energy_above_hull_meV_per_atom": 0, "magnetic_order": "ferromagnetic"}, "notes_on_the_results": {"notes": ["Within 1.5 eV of the Fermi level the density of states, per eV and atom and averaged over about 0.1 eV, is highest (2.94) at −1.20 eV. It stays above half of that from −2.03 to −0.53 eV, which reaches beyond those 1.5 eV. Within 1.5 eV of the Fermi level it is lowest (0.28) at +0.65 eV."]}, "run_times": {"this_property": ["Our DFT code, r²SCAN single point with density of states (16 atoms, 300 k-points, 1,805-point k-mesh for the density of states, spin-polarised): 64 s on 16 vCPUs (AMD EPYC)."]}}